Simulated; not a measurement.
{"formula": "Sn2S3", "space_group": "Pnma", "property": "relaxed structure and ground state", "method": {"name": "SCAN", "program": "VASP 6.6.1", "in_general": "The crystal is relaxed with density functional theory in VASP, a plane-wave PAW code, using SCAN, a meta-GGA functional, with spin. DFT starts from a learned potential's guess (PET-MAD or PET-OMat) where that lies near the starting structure, and from the starting structure too where the guess goes far. A few collinear magnetic orders are tried wherever a moment survives, and the relaxation keeps the starting symmetry unless such an order lowers it. All this is at 0 K, for perfectly ordered crystals, without zero-point energy, spin–orbit coupling, a Hubbard U or long-range dispersion forces. VASP gives the energies, forces and stresses, and our own optimiser moves the atoms and the cell, with the stress corrected for the finite cutoff."}, "structure": {"cell": {"a": 9.108, "b": 3.758, "c": 14.303}, "sites": [["Sn", "4c", 0.03, 0.25, 0.1671], ["Sn", "4c", 0.1598, 0.25, 0.5519], ["S", "4c", 0.0211, 0.25, 0.3952], ["S", "4c", 0.1674, 0.25, 0.9981], ["S", "4c", 0.2792, 0.25, 0.7104]], "relaxed_in": "SCAN", "starting_structure": "a measured one from the Crystallography Open Database", "before_relaxation": {"space_group": "Pnma", "cell": {"a": 8.878, "b": 3.751, "c": 14.02}, "sites": [["Sn", "4c", 0.0149, 0.25, 0.1694], ["Sn", "4c", 0.1649, 0.25, 0.552], ["S", "4c", 0.0195, 0.25, 0.3936], ["S", "4c", 0.1612, 0.25, 0.9952], ["S", "4c", 0.2863, 0.25, 0.7125]]}}, "values": {"volume_Å3_per_atom": 24.48, "density_g_per_cm3": 4.53, "formation_energy_eV_per_atom": -0.457, "band_gap_eV": 0.96, "least_direct_gap_eV": 1.06, "magnetic_order": "none"}, "measured": ["Measured at an unlisted temperature: a = 8.878 Å, b = 3.751 Å and c = 14.020 Å (Kniep et al., Acta Crystallographica B, 1982; COD 9011236). The relaxed volume is 4.9% larger. In the measured cell, the relaxed fractional coordinates put every atom within 0.14 Å of its measured place."], "notes_on_the_results": {"notes": ["Relaxed Sn₂S₃: space group Pnma, 20 atoms in the primitive cell, 24.48 Å³ per atom, 4.53 g/cm³", "Neighbours: Sn1 has 4 S (2 at 2.63, 1 at 2.72 and 1 at 3.26 Å) [SnS₄, all to one side, with angles of 77, 85, 91 and 154°; 2 more S at 3.51 Å]. Sn2 has 6 S (1 at 2.51, 3 at 2.57 and 2 at 2.61 Å) [SnS₆ octahedron, angles 87 to 94°]. S1 has 4 Sn (1 at 2.57, 2 at 2.61 and 1 at 3.26 Å). S2 has 3 Sn (2 at 2.57 and 1 at 2.72 Å). S3 has 3 Sn (1 at 2.51 and 2 at 2.63 Å). The shortest Sn–Sn distance is 3.76 Å.", "The strongest bonds, judged by their lengths, form chains, and the shortest contact between those is Sn–S at 3.26 Å.", "Formation energy: −0.457 eV per atom, from grey Sn (space group Fd-3m) and orthorhombic S₈ (space group Fddd).", "Magnetism: no moments survive from a start with parallel spins.", "Band gap (SCAN): 0.96 eV, indirect, from a point near k = (0.13, 0, 0) to the zone-boundary point k = (0, 0.5, 0.5). The least direct gap is 1.06 eV, at a point near k = (0.07, 0, 0.39). Here k is in the reciprocal axes of the conventional cell."]}, "run_times": {"this_calculation": ["VASP, SCAN single point (20 atoms, 12 k-points, spin-polarised, light settings): 12 min on 4 vCPUs (AMD EPYC).", "The learned potential PET-OMat, finite-difference Hessian to precondition DFT's relaxation, 2 runs (20 atoms): 7 to 8 s each on 4 vCPUs (Intel Xeon).", "VASP, SCAN relaxation, 2 runs (20 atoms): 17 min (48 k-points, 3 steps) and 20 min (12 k-points, 9 steps) on 16 vCPUs.", "VASP, SCAN single point with band energies (20 atoms, 20 k-points, bands at 202 k-points): 40 min on 16 vCPUs (Intel Xeon).", "Together these used 21 vCPU-hours."]}}